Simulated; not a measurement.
{"formula": "Sr3Mn2Cu2As4", "space_group": "P-3m1", "property": "band gap and magnetic moments under pressure", "method": {"name": "r²SCAN, from cells of slightly less and more volume with the shape and atoms relaxed, at 0 K", "program": "dft", "known_error": "In our tests of r²SCAN on nine mostly stiff crystals without moments, the gap's dE/d ln V was on average 1.0 eV from the measured one and its dE/dP 7 meV per GPa, though a soft crystal's error per GPa can be many times that, and those tests say nothing of a magnet's slopes."}, "notes": ["The remaining notes are on the crystal's structure and ground state.", "A non-collinear magnetic order, of which none was calculated, may be lower.", "r²SCAN can choose the wrong magnetic order, or give one to a crystal that really has none."], "caution": "The crystal's structure or ground state is in some doubt; see the notes after the results.", "values": {"gap_slope_with_pressure_meV_per_GPa": -34.0, "gap_slope_with_log_volume_eV": 2.04, "least_direct_gap_slope_with_log_volume_eV": -4.76, "log_moment_slope_with_log_volume": 0.24, "hydrostatic_bulk_modulus_GPa": 60.0}, "structure": {"cell": {"a": 4.264, "c": 15.852}, "sites": [["Sr", "1a", 0, 0, 0], ["Sr", "2c", 0, 0, 0.2693], ["Mn", "2d", "1/3", "2/3", 0.4468], ["Cu", "2d", "1/3", "2/3", 0.8647], ["As", "2d", "1/3", "2/3", 0.1347], ["As", "2d", "1/3", "2/3", 0.6056]], "relaxed_in": "r²SCAN", "starting_structure": "a calculated one from the Alexandria database"}, "ground_state": {"method": "r²SCAN", "program": "dft", "energy_above_hull_meV_per_atom": 0, "band_gap_eV": 0.15, "magnetic_order": "antiferromagnetic"}, "notes_on_the_results": {"notes": ["With 1% less and more volume (steps of 0.01 in ln V), and the shape and atoms relaxed, in the same magnetic order, the pressure changes by +0.61 and −0.59 GPa, which is a bulk modulus of 60.0 GPa. Each 1% of volume changes a by 0.29% and c by 0.42%.", "The r²SCAN gap changes by −21 meV when squeezed and by +20 meV when stretched, so dE/d ln V is 2.04 eV and dE/dP is −34.0 meV per GPa.", "The least direct gap changes by +48 meV when squeezed and by −47 meV when stretched, so its dE/d ln V is −4.76 eV and its dE/dP is 79.3 meV per GPa.", "The integral of the spin density's size, which is 0.84 μB per atom, changes by −0.24% when squeezed and by +0.24% when stretched, so d ln m/d ln V is 0.24.", "The remaining notes are on the crystal's structure and ground state.", "Calculated moments can open a gap as narrow as this crystal's in one that is really a metal, as r²SCAN's do in TaSe₂, though a real gap may also be wider."]}, "run_times": {"this_property": ["r²SCAN relaxation in a fixed cell, 5 runs (11 atoms, 225 k-points, spin-polarised): from 25 s (1 step) to 45 s (4 steps) on 16 vCPUs (Intel Xeon), summing to 2.7 min.", "r²SCAN single point with band energies, 3 runs (11 atoms, 225 k-points, bands at 96 k-points, spin-polarised): 28 to 53 s each on 16 vCPUs, summing to 2.2 min.", "Together these used 78 vCPU-minutes."]}}